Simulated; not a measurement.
{"formula": "SrC6", "space_group": "P6_3/mmc", "property": "surface energy and work function", "of": {"face": "(0 0 0 1)", "termination": "half a plane of Sr, with 6 C at 2.46 Å beneath it as cut"}, "method": {"name": "r²SCAN on a slab", "program": "dft", "known_error": "In our r²SCAN tests, work functions were 0.2 eV too low on average and up to 0.7 (37 faces of 16 crystals), and five elements' mean surface energies within 21% of measurement; compounds' are untested."}, "notes": ["The surface stress is rough: in our test on one face of a metal, it went from 0.8 to 1.9 N/m with the mesh and the thickness.", "The cut leaves half of one plane on each side, and a face that ends in a whole plane can have very different values.", "The cut breaks 37.1 Sr–C (2.85 Å) bonds per nm², for the two new faces together.", "The slab is bare and stoichiometric. A learned potential (PET-OMat) chose its cut and starting positions, from which r²SCAN relaxed it. A reconstruction may have been missed, and no other thickness was tried."], "structure": {"cell": {"a": 4.319, "c": 9.847}, "sites": [["Sr", "2c", "1/3", "2/3", 0.25], ["C", "12i", 0.3334, 0, 0]], "relaxed_in": "r²SCAN", "starting_structure": "a calculated one from the Materials Project", "slab": {"atoms": 56, "thickness_A": 19.7, "surface_cell": {"a": 4.32, "b": 7.48, "gamma": 90.0}}}, "values": {"surface_energy_J_per_m2": 0.58, "work_function_eV": 2.93, "tensile_surface_stress_averaged_over_directions_N_per_m": 1.7, "outer_atoms_move_out_from_slab_middle_A": {"Sr": -0.03}}, "ground_state": {"method": "r²SCAN", "program": "dft", "energy_above_hull_meV_per_atom": 0, "magnetic_order": "none"}, "notes_on_the_results": {"notes": ["Another cut of this face gives 0.35 J/m², as the mean of its two sides."]}, "run_times": {"this_property": ["The learned potential PET-OMat, first guess at the structure, which DFT may not use (14 atoms): 17 s on 4 vCPUs (AMD EPYC).", "The learned potential PET-OMat, screening and relaxations of candidate slabs, 2 runs: 6.2 min (at most 200 atoms, 1 face) and 11 min (at most 112 atoms, 13 faces) on 16 vCPUs (AMD EPYC).", "r²SCAN relaxation in a fixed cell, 2 runs (cell with vacuum): 11 s (28 atoms, 81 k-points, 8 steps) and 34 s (56 atoms, 45 k-points, 4 steps) on 16 vCPUs (AMD EPYC).", "r²SCAN single point, 4 runs: from 4 s (14 atoms, 1,183 k-points) to 94 s (56 atoms, 104 k-points, cell with vacuum) on 16 vCPUs, summing to 2.3 min.", "Together these used 5.5 vCPU-hours.", "These runs were for 2 cuts of its faces together."]}}